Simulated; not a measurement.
{"formula": "RbMnO4", "space_group": "Pnma", "property": "Seebeck coefficient against doping and temperature", "of": {"carriers": "holes"}, "method": {"name": "Boltzmann equation at a constant relaxation time, on r²SCAN's bands with spin–orbit coupling", "program": "The DFT code and BoltzTraP2 26.3.1", "known_error": "In our only tests with gaps over 1 eV in r²SCAN, on three oxides and TiCoSb, whose gaps reach 2.2 eV, it fell short of all 14 measured coefficients, typically by a third. Our checks add no k-points between the lines that a note describes, so a value can occasionally be off by several times what they show, above all where many bands cross near an edge, as in a supercell."}, "notes": ["Each mass is that of one parabolic band with as many holes and the same conductivity or Seebeck coefficient.", "The values without an axis are for grains of all orientations side by side.", "While one sign of carrier conducts, the coefficient depends on how the relaxation time changes with energy, and not on its length. The second set of values has scattering in proportion to the density of states, which in doped crystals missed measurements by more, nearly always falling short, and sometimes had the wrong sign.", "Doping only moves the Fermi level in the static crystal's bands, which is crude at 10²¹ per cm³. Phonon drag and polarons are left out, and whether the crystal can be so doped or so heated isn't calculated.", "The remaining notes are on the crystal's structure and ground state.", "The gap in r²SCAN is typically 20 to 30% too narrow, by our tests."], "caution": "Some of these results are doubtful; see the notes after them.", "structure": {"cell": {"a": 9.574, "b": 5.62, "c": 7.626}, "sites": [["Rb", "4c", 0.1904, 0.25, 0.1513], ["Mn", "4c", 0.0467, 0.25, 0.7058], ["O", "4c", 0.1427, 0.25, 0.5354], ["O", "4c", 0.3855, 0.25, 0.8469], ["O", "8d", 0.0795, 0.0185, 0.8203]], "relaxed_in": "r²SCAN", "starting_structure": "a measured one from the Crystallography Open Database"}, "values": {"net_doping_per_cm3": [1e+18, 1e+19, 1e+20, 1e+21], "seebeck_coefficient_microvolt_per_K": {"300 K": [756, 557, 359, 166], "600 K": [839, 641, 442, 248], "900 K": [881, 683, 484, 288]}, "seebeck_coefficient_with_scattering_by_density_of_states_microvolt_per_K": {"300 K": [723, 524, 326, 127], "600 K": [796, 598, 400, 204], "900 K": [846, 648, 450, 253]}, "seebeck_coefficient_by_axis_microvolt_per_K": {"a": {"300 K": [831, 632, 436, 257], "600 K": [917, 718, 520, 321], "900 K": [935, 736, 538, 338]}, "b": {"300 K": [756, 558, 360, 166], "600 K": [831, 633, 434, 239], "900 K": [872, 674, 476, 278]}, "c": {"300 K": [745, 546, 348, 154], "600 K": [837, 638, 441, 247], "900 K": [882, 683, 485, 288]}}, "conductivity_over_relaxation_time_1e18_per_ohm_m_s": {"300 K": [0.0036, 0.036, 0.36, 3.2], "600 K": [0.0023, 0.023, 0.23, 2.1], "900 K": [0.0017, 0.017, 0.17, 1.6]}, "conductivity_over_relaxation_time_by_axis_1e18_per_ohm_m_s": {"a": {"300 K": [0.0004, 0.004, 0.04, 0.42], "600 K": [0.00051, 0.0051, 0.051, 0.52], "900 K": [0.00051, 0.0051, 0.051, 0.51]}, "b": {"300 K": [0.0073, 0.073, 0.72, 6.5], "600 K": [0.0044, 0.044, 0.44, 4.1], "900 K": [0.0031, 0.031, 0.31, 3.0]}, "c": {"300 K": [0.0033, 0.032, 0.32, 2.7], "600 K": [0.0019, 0.019, 0.19, 1.8], "900 K": [0.0014, 0.014, 0.14, 1.4]}}, "fermi_level_below_the_valence_band_top_eV": {"300 K": [-0.18, -0.12, -0.06, 0.01], "600 K": [-0.41, -0.29, -0.17, -0.04], "900 K": [-0.66, -0.48, -0.3, -0.12]}, "conductivity_mass_in_electron_masses": {"300 K": [7.7, 7.7, 7.8, 8.8], "600 K": [12, 12, 12, 13], "900 K": [17, 17, 17, 18]}, "seebeck_mass_in_electron_masses": {"300 K": [7.6, 7.6, 7.6, 7.1], "600 K": [7.3, 7.3, 7.3, 7.2], "900 K": [6.7, 6.7, 6.7, 6.6]}, "highest_power_factor_over_relaxation_time_1e10_W_per_m_K2_s": {"300 K": 8.9, "600 K": 13, "900 K": 13}, "doping_at_that_power_factor_per_cm3": {"300 K": 9e+20, "600 K": 1e+21, "900 K": 1e+21}, "seebeck_coefficient_at_that_power_factor_microvolt_per_K": {"300 K": 178, "600 K": 248, "900 K": 288}, "gap_of_these_bands_eV": 2.28}, "ground_state": {"method": "r²SCAN", "program": "dft", "energy_above_hull_meV_per_atom": 12, "magnetic_order": "none"}, "notes_on_the_results": {"notes": ["The holes are so heavy that they may hop rather than move in bands, which the calculation assumes.", "The bands have a gap of 2.28 eV, against a gap of 2.28 eV without spin–orbit coupling.", "Within 0.3 eV of their top, the valence bands have maxima at the zone-boundary point k = (0, 0, 0.5) (one valley), at the zone-boundary point k = (0.5, 0, 0.5) (one valley), at Γ (one valley, 0.07 eV lower), at the zone-boundary point k = (0, 0, 0.5) (one valley, 0.09 eV lower) and further off at other points. Here k is in the reciprocal axes of the conventional cell. Valleys with a barrier of under 15 meV between them count as one. Where two bands cross, the interpolation can make the crossing look like a valley.", "The sums count the calculated bands' states within 1.2 eV of the band edges, with BoltzTraP2's limit on the Fermi function's argument (fd._FD_XMAX) set to 60. For the second set, our script finds the mean squared velocity at each energy in bins of 0.005 meV, on up to eight randomly shifted k-meshes.", "BoltzTraP2 interpolated the bands from 126 k-points that symmetry leaves distinct, and misses further points near the edges by about 4 meV. The crystal's lattice planes lie up to 9.6 Å apart, so each k-point near a band edge was put on a line of 12 across the zone, at right angles to those planes. As a check, the sums were repeated with lines of half as many, and with a Fourier series that is smoother from one line to the next, each time with other random shifts. That changes the given tables of Seebeck coefficients and conductivities by 5% or less, with a coefficient's size taken as at least 86 μV/K and at most 500.", "The highest power factor is sought among the dopings of 10¹⁷ to 10²¹ per cm³ that give the coefficient the carriers' own sign, and leave the Fermi level within 0.5 eV of the gap. At 600 and 900 K it is still rising at one of those limits."]}, "run_times": {"this_property": ["r²SCAN+SOC single point with band energies, 2 runs (24 atoms, 24 k-points): 33 s (bands at 24 k-points) and 82 s (bands at 40 k-points) on 16 vCPUs (Intel Xeon).", "r²SCAN+SOC single point with band energies (24 atoms, 24 k-points, bands at 100 k-points): 2.4 min on 16 vCPUs (Intel Xeon).", "BoltzTraP2, band interpolation and Boltzmann transport, 3 runs (24 atoms, 20 bands): from 19 s (126 irreducible k-points) to 22 s (70 irreducible k-points) on 4 vCPUs (AMD EPYC), summing to 61 s.", "BoltzTraP2, band interpolation and search for valleys (24 atoms, 20 bands, 32 irreducible k-points): 2 s on 4 vCPUs (AMD EPYC).", "Together these used 74 vCPU-minutes."]}}